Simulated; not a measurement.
{"formula": "Sc5Cr2C7", "space_group": "Cmmm", "property": "orbital make-up of the electronic states", "method": {"name": "r²SCAN, with Löwdin's projections of the states", "program": "our DFT code", "known_error": "In our tests on 61 crystals, our DFT code and VASP agreed within 0.05 eV on a centre and 1 point on a share nine times in ten, but another choice of orbitals often changes a share by 10 to 60% of itself, and typically moves a centre by 0.1 eV, or by 0.3 for an early metal's d and 0.7 for a metal's p."}, "notes": ["Our DFT code projects the states on free atoms' orbitals, made orthogonal by Löwdin's method, and our own script averages over energy, so counts and shares are approximate.", "A shell's centre is the mean energy of the middle 80% of its filled states, over all its element's atoms, and its marks are the means around their 10% and 90% points. Its count includes its share of the bonds, so a formally empty shell has one too.", "Energies are from the Fermi level, and states are counted down to −17 eV. A shell may have gaps between its marks, so its centre is a mean and needn't be a level. Weight in a distant band can pull a mark far out, and the centre too.", "Densities of states are of both spins, and are converged to about 5%, except beside narrow peaks and in dips. Those at the Fermi level are averaged over about 0.1 eV, so beside a steep edge they take in its tail.", "The rest of the states lies in shells that aren't named, such as most elements' outer s, or in no orbital, as between the atoms. Most metals' empty p shells aren't projected on, so their neighbours' counts and shares take in part of that weight.", "The d shell of Sc is wide enough to take in part of the neighbours' states, so its weight in the filled states and at the Fermi level can be too high.", "The remaining notes are on the crystal's structure and ground state.", "r²SCAN puts the magnetic metals Cr, Fe and Co too low in energy beside many of their compounds, so one that has been made can seem unstable, most of all where that element is among its competing phases.", "r²SCAN can give a metal moments that are too large, or that the real one lacks, and can choose the wrong order."], "structure": {"cell": {"a": 7.55, "b": 13.61, "c": 3.2}, "sites": [["Sc", "2a", 0, 0, 0], ["Sc", "8q", 0.2097, 0.3703, 0.5], ["Cr", "4i", 0, 0.2119, 0], ["C", "2b", 0.5, 0, 0], ["C", "4e", 0.25, 0.25, 0], ["C", "4g", 0.3225, 0, 0], ["C", "4j", 0, 0.1226, 0.5]], "relaxed_in": "r²SCAN", "starting_structure": "a guess, made by putting other elements into another crystal's structure, and relaxing or resizing it with learned potentials"}, "values": {"filled_shells": {"Sc 3d": {"electrons_per_atom": 1.8, "centre_eV": -2.72, "lower_mark_eV": -8.4, "upper_mark_eV": -0.4}, "Cr 3d": {"electrons_per_atom": 5.0, "centre_eV": -2.37, "lower_mark_eV": -5.8, "upper_mark_eV": -0.4}, "C 2p": {"electrons_per_atom": 3.3, "centre_eV": -3.7, "lower_mark_eV": -7.8, "upper_mark_eV": -1.6}}, "states_at_the_fermi_level_per_eV_per_atom": 0.21, "mean_states_per_eV_per_atom_in_ranges_from_the_fermi_level": {"−1.5 to 0 eV": 0.4, "−0.3 to 0 eV": 0.37, "0 to 0.3 eV": 0.19, "0 to 1.5 eV": 0.36}, "shares_at_the_fermi_level_percent": {"Sc 3d": 42, "Cr 3d": 33, "C 2p": 17, "the rest": 8}, "states_at_the_fermi_level_per_eV_per_atom_of_its_element": {"Sc 3d": 0.24, "Cr 3d": 0.48, "C 2p": 0.068}}, "ground_state": {"method": "r²SCAN", "program": "our DFT code", "energy_above_hull_meV_per_atom": 19, "magnetic_order": "antiferromagnetic"}, "notes_on_the_results": {"notes": ["Within 1.5 eV of the Fermi level the density of states, per eV and atom and averaged over about 0.1 eV, is highest (0.62) at −0.35 eV. It stays above half of that from −1.03 to −0.12 eV. Within 1.5 eV of the Fermi level it is lowest (0.19) at +0.20 eV."]}, "run_times": {"this_property": ["Our DFT code, r²SCAN single point with density of states (28 atoms, 6×6×6 k-mesh, 12×12×12 k-mesh for the density of states, spin-polarised): 2.3 min on 16 vCPUs (AMD EPYC)."]}}